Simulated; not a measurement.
{"formula": "YPd2Au3", "space_group": "Imm2", "property": "Mössbauer parameters", "of": {"nucleus": "197Au"}, "method": {"name": "r²SCAN", "program": "dft", "known_error": "Those of linear gold(I) were 11 to 38% too small, and those of square-planar gold(III) up to 1.9 mm/s off, most of all where the measured one is near zero."}, "notes": ["Spin–orbit coupling is left out, which can move the gradients at and beside Au. In our tests it moved some heavy elements' by next to nothing, and Bi's in Bi₂Se₃ by over half.", "The line was fitted to shifts from −1.47 to +2.45 mm/s, so one outside that range may be further off."], "structure": {"cell": {"a": 5.382, "b": 5.426, "c": 7.566}, "sites": [["Y", "2a", 0, 0, 0], ["Pd", "4d", 0, 0.2493, 0.3713], ["Au", "2b", 0, 0.5, 0.742], ["Au", "4c", 0.2496, 0, 0.6204]], "relaxed_in": "r²SCAN", "starting_structure": "a guess, made by putting other elements into another crystal's structure, and relaxing or resizing it with learned potentials"}, "values": {"sites": {"Au1": {"isomer_shift_mm_per_s": null, "quadrupole_splitting_mm_per_s": 0.17, "Vzz_1e21_V_per_m2": 1.56, "asymmetry": 0.53, "Vzz_axis": "along b"}, "Au2": {"isomer_shift_mm_per_s": null, "quadrupole_splitting_mm_per_s": -3.41, "Vzz_1e21_V_per_m2": -32.2, "asymmetry": 0.05, "Vzz_axis": "at 35° to its shortest bond (to Pd)"}}}, "ground_state": {"method": "r²SCAN", "program": "dft", "energy_above_hull_meV_per_atom": 0, "magnetic_order": "none"}, "notes_on_the_results": {"notes": ["The parameters are for atoms at rest. Velocities are for the γ ray of 77.3 keV. The splitting has the sign of eQVzz, for the ground level's tabulated quadrupole moment Q of +547 mb (Stone, IAEA, INDC(NDS)-0833, 2021). A site's number counts its element's sites in the structure's order.", "At Au1 the isomer shift comes out as +1.73 mm/s.", "At Au2 the isomer shift comes out as +3.00 mm/s.", "By Löwdin's projections in the DFT code, Au1's d orbitals hold 9.76 electrons, and dxy + dx²−y² − (dxz + dyz)/2 − dz² is 0.00, with z along the axis of Vzz; Au2's d orbitals hold 9.66 electrons, and dxy + dx²−y² − (dxz + dyz)/2 − dz² is +0.03, with z along the axis of Vzz. These counts move charge from anions to cations, so they compare only between sites with like neighbours, and to about 0.03 electron. A positive imbalance makes Vzz more positive, but uneven p orbitals, which aren't counted, often outweigh it.", "The isomer shift is against a source in Pt, from the density at the nucleus by a straight line that is fitted to the measured shifts of 12 sites. It misses those by nearly a fifth of their range, so the shift isn't given as a value."]}, "run_times": {"this_property": ["r²SCAN single point with electric field gradients (6 atoms, 15×15×15 k-mesh): 5.3 min on 4 vCPUs (Intel Xeon).", "r²SCAN single point with electric field gradients on a coarser k-mesh as a check (6 atoms, 12×12×12 k-mesh): 90 s on 4 vCPUs (Intel Xeon).", "r²SCAN single point (6 atoms, 9×9×9 k-mesh): 34 s on 4 vCPUs (AMD EPYC).", "Together these used 29 vCPU-minutes."]}}